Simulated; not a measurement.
{"formula": "MnPtAu2", "space_group": "P4/mmm", "property": "relaxed structure and formation energy", "method": {"name": "r²SCAN", "program": "dft", "known_error": "On magnetic metals in our tests, it missed measured formation enthalpies by 0.08 eV per atom and volumes by 2% on average. Its competing phases and elements may have used any of our builds. Put on one zero, their energies agreed within 0.13 meV per atom in nine of ten, but about one magnetic run in fifty ended in another state."}, "notes": ["A learned potential took the relaxation's first steps, and DFT finished it. No distortion of lower symmetry was looked for, except any that an order of spins or orbitals brings, so the crystal may be unstable against one.", "The values with spin–orbit coupling rest on a further run, with no atom moved and the spins started along c. All the others leave it out.", "The hull is built from a list of measured and predicted phases of these elements, in the same method. Most of those were relaxed by a learned potential and then loosely by DFT, which in a few left the potential's cell as it was.", "In our tests the cohesive energies of 22 transition metals missed by 0.4 eV per atom on average, and a compound carries its elements' errors in proportion.", "The states at the Fermi level are averaged over about 0.1 eV.", "The formation energy is relative to antiferromagnetic δ-Mn (lower in r²SCAN than its usual form), fcc Pt and fcc Au.", "Our list of phases has no other structure of this formula, so none was compared.", "r²SCAN can give a metal moments that are too large, or that the real one lacks, and can choose the wrong order."], "caution": "Some of these results are doubtful; see the notes after them.", "structure": {"cell": {"a": 4.001, "c": 4.051}, "sites": [["Mn", "1a", 0, 0, 0], ["Pt", "1c", 0.5, 0.5, 0], ["Au", "2e", 0, 0.5, 0.5]], "relaxed_in": "r²SCAN", "before_relaxation": {"source": "a calculated one from the Alexandria database", "space_group": "P4/mmm", "cell": {"a": 4.042, "c": 4.061}, "sites": [["Mn", "1a", 0, 0, 0], ["Pt", "1c", 0.5, 0.5, 0], ["Au", "2e", 0, 0.5, 0.5]]}}, "values": {"formation_energy_eV_per_atom": -0.338, "energy_above_hull_meV_per_atom": 42, "cohesive_energy_eV_per_atom": 4.28, "band_gap_eV": 0.0, "states_at_fermi_level_per_eV_per_atom": 0.2, "unenhanced_sommerfeld_coefficient_mJ_per_K2_per_mol_of_atoms": 0.46, "density_g_per_cm3": 16.49, "volume_Å3_per_atom": 16.21, "magnetic_order": "antiferromagnetic", "kind_of_order_is_decided_in_this_method": true, "net_moment_μB_per_formula_unit": 0.0, "formation_energy_with_spin_orbit_eV_per_atom": -0.34, "band_gap_with_spin_orbit_eV": 0.0, "states_at_fermi_level_with_spin_orbit_per_eV_per_atom": 0.2, "dimensions_of_bonding": 3, "is_polar": false, "nearest_neighbours_Å": {"Au–Au": 2.83, "Mn–Pt": 2.83}, "neighbours": {"Mn": "4 Pt at 2.83 Å and 8 Au at 2.85 Å [cuboctahedron]", "Pt": "4 Mn at 2.83 Å and 8 Au at 2.85 Å [cuboctahedron]", "Au": "4 Au at 2.83 Å, 4 Mn at 2.85 Å and 4 Pt at 2.85 Å [cuboctahedron]"}, "lowest_mixture_of_other_formulas": [{"formula": "MnPt", "space_group": "P4/mmm", "share_of_atoms": 0.5, "formation_energy_eV_per_atom": -0.76, "structure_is_from": "the Materials Project"}, {"formula": "Au", "share_of_atoms": 0.5}], "energy_above_that_mixture_meV_per_atom": 42}, "notes_on_the_results": {"notes": ["In its magnetic order, a distortion strains the crystal by up to 0.4%, which is averaged out in the structure that is given.", "Its electrons could fill whole bands, but these overlap the next by at least 1.76 eV."]}, "run_times": {"relaxation_and_ground_state": ["The learned potential PET-OMat, first guess at the structure, which DFT may not use (4 atoms): 11 s on 4 vCPUs (Intel Xeon).", "r²SCAN single point, 8 runs (spin-polarised): from 6 s (4 atoms, 128 k-points) to 37 s (8 atoms, 216 k-points, light settings) on 4 vCPUs (Intel Xeon), summing to 2.1 min.", "r²SCAN single point (8 atoms, 648 k-points, spin-polarised): 10 s on 16 vCPUs (Intel Xeon).", "r²SCAN relaxation (4 atoms, 588 k-points, spin-polarised, 7 steps): 18 s on 4 vCPUs (Intel Xeon).", "r²SCAN relaxation, 2 runs (spin-polarised, 4 steps): 15 s (4 atoms, 3,168 k-points) and 23 s (8 atoms, 648 k-points) on 16 vCPUs (Intel Xeon).", "r²SCAN single point (8 atoms, 648 k-points, spin-polarised): 46 s on 16 vCPUs (Intel Xeon).", "r²SCAN relaxation (8 atoms, 648 k-points, spin-polarised, 4 steps): 3.9 min on 16 vCPUs (Intel Xeon).", "r²SCAN single point with band energies (8 atoms, 648 k-points, bands at 292 k-points, spin-polarised): 35 s on 16 vCPUs (Intel Xeon).", "r²SCAN single point with density of states (8 atoms, 144 k-points, 1,152-point k-mesh for the density of states, spin-polarised): 17 s on 16 vCPUs (Intel Xeon).", "r²SCAN+SOC single point with density of states (8 atoms, 144 k-points, 1,152-point k-mesh for the density of states): 50 s on 16 vCPUs (Intel Xeon).", "Together these used 2.1 vCPU-hours."]}}